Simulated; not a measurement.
{"formula": "BaNb2O3(PO4)2", "space_group": "R-3c", "property": "Raman spectrum", "method": {"name": "harmonic modes at Γ, from force constants, Born charges and Raman tensors by perturbation theory in r²SCAN, with Placzek's formula for a powder's areas at 532 nm and 300 K, off resonance", "program": "The DFT code, with our own scripts for the modes, their symmetries and their areas", "known_error": "In our tests on 40 insulators, half of 110 measured Raman lines were met within 1.4%, and nine in ten within 7%; the line of largest area was the one that is measured strongest in 8 of 10 crystals (whose spectra we took from memory), and no efficiency was set against a measured one."}, "notes": ["Strongest means of largest area. Widths aren't calculated, and a narrow line may stand taller.", "Only a few kinds of bond are examined in naming a mode's motion, so it may also stretch others.", "The remaining notes are on the crystal's structure and ground state.", "In a wide-gap oxide of Ti, V, Nb, Ta, Mo or W, the gap in r²SCAN is typically 0 to 15% below the measured edge of absorption, by our tests."], "caution": "Some of these results are doubtful; see the notes after them.", "values": {"lines_allowed_by_symmetry": 22, "strongest_line_cm-1": 318, "strongest_line_percent_of_area": 20, "strongest_line_efficiency_1e-9_per_cm_per_sr": 230, "total_efficiency_1e-9_per_cm_per_sr": 1200, "lines": [{"frequency_cm-1": 45, "symmetry": "Eg", "area_percent_of_strongest": null, "kinetic_energy_and_motion": "Nb 54%, O 34%"}, {"frequency_cm-1": 98, "symmetry": "Eg", "area_percent_of_strongest": 28, "kinetic_energy_and_motion": "O 77%"}, {"frequency_cm-1": 142, "symmetry": "Eg", "area_percent_of_strongest": 16, "kinetic_energy_and_motion": "O 76%, Nb 15%"}, {"frequency_cm-1": 156, "symmetry": "A1g", "area_percent_of_strongest": 24, "kinetic_energy_and_motion": "O 64%, P 21%"}, {"frequency_cm-1": 180, "symmetry": "Eg", "area_percent_of_strongest": 33, "kinetic_energy_and_motion": "O 65%, Nb 35%"}, {"frequency_cm-1": 205, "symmetry": "A1g", "area_percent_of_strongest": 26, "kinetic_energy_and_motion": "O 78%, Nb 22%; turns PO₄ groups"}, {"frequency_cm-1": 214, "symmetry": "Eg", "area_percent_of_strongest": 31, "kinetic_energy_and_motion": "O 88%"}, {"frequency_cm-1": 227, "symmetry": "Eg", "area_percent_of_strongest": "<1", "kinetic_energy_and_motion": "O 86%"}, {"frequency_cm-1": 273, "symmetry": "Eg", "area_percent_of_strongest": 37, "kinetic_energy_and_motion": "O 62%, Nb 33%"}, {"frequency_cm-1": 318, "symmetry": "A1g", "area_percent_of_strongest": 100, "kinetic_energy_and_motion": "O 83%"}, {"frequency_cm-1": 392, "symmetry": "Eg", "area_percent_of_strongest": 22, "kinetic_energy_and_motion": "O 83%, Nb 16%; bends PO₄ groups"}, {"frequency_cm-1": 408, "symmetry": "Eg", "area_percent_of_strongest": 13, "kinetic_energy_and_motion": "O 99%; bends PO₄ groups"}, {"frequency_cm-1": 446, "symmetry": "A1g", "area_percent_of_strongest": 2, "kinetic_energy_and_motion": "Nb 55%, O 35%"}, {"frequency_cm-1": 464, "symmetry": "Eg", "area_percent_of_strongest": 5, "kinetic_energy_and_motion": "O 82%, Nb 17%"}, {"frequency_cm-1": 556, "symmetry": "A1g", "area_percent_of_strongest": "<1", "kinetic_energy_and_motion": "O 84%; bends PO₄ groups"}, {"frequency_cm-1": 564, "symmetry": "Eg", "area_percent_of_strongest": 26, "kinetic_energy_and_motion": "O 97%; stretches Nb–O"}, {"frequency_cm-1": 599, "symmetry": "Eg", "area_percent_of_strongest": "<1", "kinetic_energy_and_motion": "O 63%, P 36%; bends PO₄ groups"}, {"frequency_cm-1": 600, "symmetry": "Eg", "area_percent_of_strongest": 2, "kinetic_energy_and_motion": "O 62%, P 35%; bends PO₄ groups"}, {"frequency_cm-1": 946, "symmetry": "Eg", "area_percent_of_strongest": 24, "kinetic_energy_and_motion": "O 63%, P 37%; stretches P–O antisymmetrically"}, {"frequency_cm-1": 947, "symmetry": "Eg", "area_percent_of_strongest": 70, "kinetic_energy_and_motion": "O 62%, P 37%; stretches P–O antisymmetrically"}, {"frequency_cm-1": 1026, "symmetry": "A1g", "area_percent_of_strongest": 1, "kinetic_energy_and_motion": "O 99%; stretches P–O symmetrically"}, {"frequency_cm-1": 1189, "symmetry": "A1g", "area_percent_of_strongest": 42, "kinetic_energy_and_motion": "O 57%, P 43%; stretches P–O antisymmetrically"}], "optical_modes_by_where_symmetry_allows_them": {"Raman": "7A1g + 15Eg", "infrared": "8A2u + 16Eu", "neither Raman nor infrared": "8A1u + 8A2g"}, "mean_electronic_permittivity": 3.8}, "structure": {"cell": {"a": 5.089, "c": 59.069}, "sites": [["Ba", "6b", 0, 0, 0], ["Nb", "12c", 0, 0, 0.0656], ["P", "12c", 0, 0, 0.2009], ["O", "12c", 0, 0, 0.1754], ["O", "18e", 0.3856, 0, 0.25], ["O", "36f", 0.0138, 0.4339, 0.3765]], "relaxed_in": "r²SCAN", "starting_structure": "a calculated one from the Materials Cloud three-dimensional crystals database, as copied in the data set Massive Atomic Diversity"}, "ground_state": {"method": "r²SCAN", "program": "dft", "energy_above_hull_meV_per_atom": 0, "magnetic_order": "none"}, "notes_on_the_results": {"notes": ["Its lines under 50 cm⁻¹ aren't counted among the strongest, in the shares or in the efficiencies. They lie close to the laser's own line, and their areas go nearly as the inverse square of an unsure frequency. As calculated, and in percent of the strongest line above 50 cm⁻¹, the area is 3 at 45 cm⁻¹.", "The line at 947 cm⁻¹ is 70% as strong as the strongest, so the calculation's error could make them change places.", "In the vibration at 318 cm⁻¹, with the largest move of an atom taken as 0.1 Å, the first-order changes of length include +0.02 to +0.04 Å for Nb–O (1.90 to 2.06 Å long, and changing most at 2.06) and −0.03 to −0.01 Å for Ba–O (2.98 to 3.00 Å long).", "For the three strongest lines above 50 cm⁻¹, the sites with at least 15% of the kinetic energy are: O2 (45%) and O3 (31%) in the A1g line at 318 cm⁻¹; O3 (62%) and P (37%) in the Eg line at 947 cm⁻¹; P (43%), O1 (40%) and O3 (17%) in the A1g line at 1189 cm⁻¹. An element's sites are numbered in the structure's order.", "A separate calculation of its harmonic spectrum, by frozen waves, found no imaginary mode at its own wavevectors."]}, "run_times": {"this_property": ["r²SCAN DFPT Γ-point phonons, permittivity and Born charges with their ground state (32 atoms, 25 k-points, further k-points of its own for the field's response): 1.8 min on 16 vCPUs (AMD EPYC).", "r²SCAN DFPT Raman tensors and χ⁽²⁾ with their ground state (32 atoms, 3×3×3 k-mesh, 4×4×4 k-mesh for the density and further k-points of its own for the field's response): 2.1 min on 16 vCPUs (AMD EPYC).", "Together these used 62 vCPU-minutes."]}}